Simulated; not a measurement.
{"formula": "SrCrO4", "space_group": "P2_1/c", "property": "band gap", "method": {"name": "HSE06, without phonons or spin–orbit coupling, but for the values that name the coupling", "program": "dft", "known_error": "We have no test on chromates, and in our tests on 35 oxides of other early transition metals with wide gaps, HSE06 lay 1.0 eV above the measured edge of absorption on average."}, "notes": ["The chromate ion also absorbs light below this gap, by an excitation within the ion, so the gap is no edge of absorption.", "HSE06's band edges were sought on its k-mesh, at points where the ground state's bands lie at or near their edges, and where its own levels pointed to a narrower gap. So a place that symmetry doesn't fix is usually taken from those bands, and is only rough.", "Coordinates of k are in the reciprocal axes of the conventional cell."], "caution": "The crystal's structure or ground state is in some doubt; see the notes after the results.", "structure": {"cell": {"a": 7.089, "b": 7.392, "c": 8.595, "beta": 130.28}, "sites": [["Sr", "4e", 0.1708, 0.1578, 0.3978], ["Cr", "4e", 0.3121, 0.6652, 0.6149], ["O", "4e", 0.1201, 0.6617, 0.0003], ["O", "4e", 0.2004, -0.0046, 0.9436], ["O", "4e", 0.4069, 0.2202, 0.7853], ["O", "4e", 0.3301, 0.602, 0.8063]], "relaxed_in": "r²SCAN", "starting_structure": "a calculated one from the Open Quantum Materials Database"}, "values": {"band_gap_eV": 4.28, "gap_type": "indirect", "valence_top_at": "zone-boundary point k = (0.5, 0, 0)", "conduction_bottom_at": "near k = (0.43, 0.19, −0.17)", "least_direct_gap_eV": 4.31, "least_direct_gap_at": "near k = (0.5, 0.09, 0)", "band_gap_with_spin_orbit_eV": 4.28}, "measured": ["The measured optical gap is 2.45 eV, taken as an indirect gap, at an unstated temperature, by optical absorption, on a single crystal, taken here to be of the form with space group P2_1/c (Gleissner et al., arXiv:1610.06738, 2016).", "A measured optical gap includes the effect of vibrations, which usually narrow it, by as much as 1 eV in the widest gaps. The exciton's binding lowers it too, and only some calculations include that. It can lie above a calculated one where the gap is indirect or forbidden, or where it is read from a Tauc plot, which depends on the kind of transition that is assumed.", "Measured: band gap 2.44 eV.", "Measured: band gap 2.45 eV (monazite-type, optical absorption)."], "ground_state": {"method": "r²SCAN", "program": "dft", "energy_above_hull_meV_per_atom": 0, "band_gap_eV": 3.12, "magnetic_order": "none"}, "notes_on_the_results": {"notes": ["At their nearest, the two edges' k-points lie 0.28 Å⁻¹ apart.", "Spin–orbit coupling doesn't change the gap in r²SCAN on this structure, and so is taken not to change HSE06's.", "The remaining notes are on the crystal's structure and ground state.", "The crystal's relaxation moved far from the starting structure."]}, "run_times": {"this_property": ["HSE06 single point with band energies (24 atoms, 20 k-points, bands at 10 k-points): 37 s on 16 vCPUs (Intel Xeon).", "r²SCAN+SOC single point with band energies (24 atoms, 36 k-points, with a search for the band edges over many further k-points): 40 s on 16 vCPUs (Intel Xeon).", "Together these used 21 vCPU-minutes.", "Of these, the runs added for a study of the band edges with spin–orbit coupling (methods run: r²SCAN+SOC) used 11 vCPU-minutes.", "A calculation may also rest on runs that weren't added for it."]}}